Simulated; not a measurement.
{"material": "amorphous Al₀.₅Ho₀.₅O₀.₉₁N₀.₃₉ on GaN", "family": "amorphous insulators on GaN and silicon carbide", "design": {"channel": "GaN", "host": "Al", "guest": "Ho", "share": 0.5, "nitrogen": 0.3}, "what": "one periodic stack of amorphous Al₀.₅Ho₀.₅O₀.₉₁N₀.₃₉ and GaN(0001), with two interfaces", "formula": "Al25Ga120Ho25H18N142O51", "method": "Quenched from the melt with the learned potential PET-MAD, and partly relaxed in r²SCAN (our DFT code) with the channel's inner planes held. The barriers use this stack's line-up, HSE06 edges for the channel, and dielectric-dependent PBE0 edges for the vibrating glass. The channel is two mirrored halves, whose backs are capped with hydrogen and face each other across a gap.", "check_against_measurements": {"summary": "Barriers for holes were compared with 18 photoemission values from three groups, mostly of simple oxides on GaN. A change of insulator within one group's values was 0.63 eV off, against 1.03 eV for predicting no change, but among the metal oxides alone it was hardly better than predicting no change. Barriers for electrons failed the same check (1.6 eV off, no better than no change), and oxynitrides, the interface's own dipole and the other properties are unchecked.", "properties": {"barrier for holes": {"bar": "missed, with an error in a change of 0.63 eV, where 0.5 was allowed and predicting no change gives 1.03", "least_change_taken_as_resolved": "0.65 eV"}}, "failed": {"barrier for electrons": "an error in a change of 1.63 eV, against a bar of 0.50 and 1.60 for predicting no change"}}, "known_limit": "Against 12 measured cases on GaN and SiC, ten of this method's conduction edges were within about 0.8 eV, as often high as low. MgO's was about 3 eV too low, and that of an oxide of Al and Ti 1.5 eV too high. So a change in the barrier for electrons between insulators was no better than predicting none. Where our DFT code holds a lanthanide's 4f shell in the core, it uses pslibrary's PAW files with an added f projector. That projector was set by agreement with VASP, so a repeat in VASP isn't wholly independent.", "caveats": ["The learned potential treated Ho as Y. DFT has Ho with its 4f shell in the core, so the edges leave out any 4f levels.", "By our own rule, a cell is partly crystallised if its cations' strongest Bragg peak is over half a perfect crystal's. Glassy ones have 0.15 to 0.4 of it, and some lie between.", "The hybrid's gaps of these glasses can miss those of real films by about 2 eV either way. Silica's is 9.9 eV against a measured 8.9 (Afanas'ev and Stesmans, 2000), and MgO's barriers on GaN are 2.3 eV for holes and 0.1 for electrons, against a measured 1.2 and 2.8 (Supardan and colleagues, 2019)."], "against_photoemission": "This very pair wasn't compared. In the check's Al₂O₃ on GaN, the insulator's conduction edge over the channel's valence edge is 0.13 eV above the median of 3 series of measurements (whose values span 0.8 eV), and the barrier for holes is within 0.1 eV of the median of 2 series of measurements (whose values span 0.8 eV). In the check's Al₀.₆₄Ti₀.₃₆O₁.₆₈ on GaN, the insulator's conduction edge over the channel's valence edge is 1.55 eV above one group's measured value, and the barrier for holes is 0.66 eV above one group's measured value. Nitrogen moves the valence edge, and this design may miss by another amount.", "quench_ps": 13.8, "partly_crystallised": false, "strongest_bragg_peak_of_the_cations": 0.225, "barriers_ev": {"electrons": 1.112, "holes": 0.181}, "r2scan_gap_at_one_k_point_ev": 1.386, "largest_force_left_ev_angstrom": 0.052, "structure_from_learned_potential": {"lattice_angstrom": [[9.567, 5.524, 0.0], [-9.567, 5.524, 0.0], [0.0, 0.0, 46.939]], "sites_fractional": [["Ga", 0.0082, 0.5106, 0.5978], ["Ga", 0.1689, 0.8394, 0.5976], ["Ga", 0.0008, 0.0048, 0.5978], ["Ga", 0.1643, 0.3319, 0.598], ["Ga", 0.3358, 0.6677, 0.5969], ["Ga", 0.33, 0.1688, 0.5962], ["Ga", 0.4999, 0.5055, 0.5957], ["Ga", 0.6716, 0.8412, 0.5997], ["Ga", 0.4962, 0.9999, 0.5977], ["Ga", 0.6668, 0.3341, 0.5985], ["Ga", 0.8336, 0.6708, 0.5971], ["Ga", 0.8314, 0.1716, 0.6], ["N", 0.1715, 0.675, 0.5835], ["N", 0.3325, 0.0036, 0.5836], ["N", 0.1647, 0.1682, 0.5832], ["N", 0.3292, 0.4978, 0.5831], ["N", 0.503, 0.8372, 0.5842], ["N", 0.4997, 0.3358, 0.5844], ["N", 0.6682, 0.6713, 0.5834], ["N", 0.8357, 0.0082, 0.5849], ["N", 0.6652, 0.1669, 0.5843], ["N", 0.8358, 0.5029, 0.5849], ["N", 0.0024, 0.838, 0.5843], ["N", 0.9989, 0.3377, 0.5856], ["Ga", 0.1674, 0.6679, 0.5422], ["Ga", 0.3333, 0.0, 0.5421], ["Ga", 0.1661, 0.1668, 0.542], ["Ga", 0.3324, 0.4994, 0.542], ["Ga", 0.5011, 0.834, 0.5428], ["Ga", 0.5004, 0.3337, 0.5425], ["Ga", 0.6671, 0.6679, 0.5423], ["Ga", 0.833, 0.001, 0.5431], ["Ga", 0.6668, 0.1666, 0.5429], ["Ga", 0.8336, 0.5002, 0.5429], ["Ga", 0.0007, 0.8341, 0.5425], ["Ga", 0.9994, 0.3334, 0.5432], ["N", 0.0, 0.5, 0.5288], ["N", 0.1667, 0.8333, 0.5288], ["N", 0.0, 0.0, 0.5288], ["N", 0.1667, 0.3333, 0.5288], ["N", 0.3333, 0.6667, 0.5288], ["N", 0.3333, 0.1667, 0.5288], ["N", 0.5, 0.5, 0.5288], ["N", 0.6667, 0.8333, 0.5288], ["N", 0.5, 0.0, 0.5288], ["N", 0.6667, 0.3333, 0.5288], ["N", 0.8333, 0.6667, 0.5288], ["N", 0.8333, 0.1667, 0.5288], ["Ga", 0.0, 0.5, 0.4871], ["Ga", 0.1667, 0.8333, 0.4871], ["Ga", 0.0, 0.0, 0.4871], ["Ga", 0.1667, 0.3333, 0.4871], ["Ga", 0.3333, 0.6667, 0.4871], ["Ga", 0.3333, 0.1667, 0.4871], ["Ga", 0.5, 0.5, 0.4871], ["Ga", 0.6667, 0.8333, 0.4871], ["Ga", 0.5, 0.0, 0.4871], ["Ga", 0.6667, 0.3333, 0.4871], ["Ga", 0.8333, 0.6667, 0.4871], ["Ga", 0.8333, 0.1667, 0.4871], ["N", 0.1667, 0.6667, 0.4734], ["N", 0.3333, 1.0, 0.4734], ["N", 0.1667, 0.1667, 0.4734], ["N", 0.3333, 0.5, 0.4734], ["N", 0.5, 0.8333, 0.4734], ["N", 0.5, 0.3333, 0.4734], ["N", 0.6667, 0.6667, 0.4734], ["N", 0.8333, 1.0, 0.4734], ["N", 0.6667, 0.1667, 0.4734], ["N", 0.8333, 0.5, 0.4734], ["N", 0.0, 0.8333, 0.4734], ["N", 1.0, 0.3333, 0.4734], ["Ga", 0.1667, 0.6667, 0.4318], ["Ga", 0.3333, 1.0, 0.4318], ["Ga", 0.1667, 0.1667, 0.4318], ["Ga", 0.3333, 0.5, 0.4318], ["Ga", 0.5, 0.8333, 0.4318], ["Ga", 0.5, 0.3333, 0.4318], ["Ga", 0.6667, 0.6667, 0.4318], ["Ga", 0.8333, 1.0, 0.4318], ["Ga", 0.6667, 0.1667, 0.4318], ["Ga", 0.8333, 0.5, 0.4318], ["Ga", 0.0, 0.8333, 0.4318], ["Ga", 1.0, 0.3333, 0.4318], ["N", 0.0, 0.5, 0.4181], ["N", 0.1667, 0.8333, 0.4181], ["N", 0.0, 0.0, 0.4181], ["N", 0.1667, 0.3333, 0.4181], ["N", 0.3333, 0.6667, 0.4181], ["N", 0.3333, 0.1667, 0.4181], ["N", 0.5, 0.5, 0.4181], ["N", 0.6667, 0.8333, 0.4181], ["N", 0.5, 0.0, 0.4181], ["N", 0.6667, 0.3333, 0.4181], ["N", 0.8333, 0.6667, 0.4181], ["N", 0.8333, 0.1667, 0.4181], ["Ga", 0.0, 0.5, 0.3764], ["Ga", 0.1667, 0.8333, 0.3764], ["Ga", 0.0, 0.0, 0.3764], ["Ga", 0.1667, 0.3333, 0.3764], ["Ga", 0.3333, 0.6667, 0.3764], ["Ga", 0.3333, 0.1667, 0.3764], ["Ga", 0.5, 0.5, 0.3764], ["Ga", 0.6667, 0.8333, 0.3764], ["Ga", 0.5, 0.0, 0.3764], ["Ga", 0.6667, 0.3333, 0.3764], ["Ga", 0.8333, 0.6667, 0.3764], ["Ga", 0.8333, 0.1667, 0.3764], ["N", 0.1667, 0.6667, 0.3628], ["N", 0.3333, 1.0, 0.3628], ["N", 0.1667, 0.1667, 0.3628], ["N", 0.3333, 0.5, 0.3628], ["N", 0.5, 0.8333, 0.3628], ["N", 0.5, 0.3333, 0.3628], ["N", 0.6667, 0.6667, 0.3628], ["N", 0.8333, 1.0, 0.3628], ["N", 0.6667, 0.1667, 0.3628], ["N", 0.8333, 0.5, 0.3628], ["N", 0.0, 0.8333, 0.3628], ["N", 1.0, 0.3333, 0.3628], ["H", 0.3333, 1.0, 0.3411], ["H", 0.1667, 0.1667, 0.3411], ["H", 0.3333, 0.5, 0.3411], ["H", 0.5, 0.8333, 0.3411], ["H", 0.6667, 0.6667, 0.3411], ["H", 0.6667, 0.1667, 0.3411], ["H", 0.8333, 0.5, 0.3411], ["H", 0.0, 0.8333, 0.3411], ["H", 1.0, 0.3333, 0.3411], ["Ga", 0.0008, 0.4913, 0.9953], ["Ga", 0.1682, 0.8298, 0.0066], ["Ga", 0.0011, 0.9974, 0.9969], ["Ga", 0.1639, 0.3265, 0.9978], ["Ga", 0.3359, 0.6664, 0.9978], ["Ga", 0.332, 0.1669, 0.0042], ["Ga", 0.4981, 0.4941, 0.9961], ["Ga", 0.6706, 0.8319, 0.0017], ["Ga", 0.5014, 0.0071, 0.0011], ["Ga", 0.6685, 0.3348, 0.9999], ["Ga", 0.8308, 0.6606, 0.0073], ["Ga", 0.8326, 0.1643, 0.9975], ["N", 0.1644, 0.6609, 0.0129], ["N", 0.3313, 0.9971, 0.0154], ["N", 0.16, 0.1605, 0.0144], ["N", 0.3321, 0.4968, 0.0123], ["N", 0.5024, 0.8361, 0.013], ["N", 0.5021, 0.3347, 0.0143], ["N", 0.6649, 0.6614, 0.0143], ["N", 0.8384, 0.9995, 0.0127], ["N", 0.6704, 0.1694, 0.0139], ["N", 0.8398, 0.4987, 0.0134], ["N", 0.9995, 0.8312, 0.0127], ["N", 0.9997, 0.3303, 0.0129], ["Ga", 0.1662, 0.6629, 0.0553], ["Ga", 0.3349, 0.0009, 0.057], ["Ga", 0.1647, 0.1667, 0.0554], ["Ga", 0.333, 0.4988, 0.054], ["Ga", 0.4995, 0.8332, 0.0549], ["Ga", 0.5015, 0.3353, 0.0554], ["Ga", 0.6637, 0.6652, 0.0561], ["Ga", 0.8348, 0.0015, 0.0546], ["Ga", 0.6684, 0.1674, 0.0551], ["Ga", 0.8348, 0.4973, 0.0557], ["Ga", 0.0002, 0.8354, 0.0565], ["Ga", 0.0002, 0.3327, 0.0542], ["N", 0.0, 0.5, 0.069], ["N", 0.1667, 0.8333, 0.069], ["N", 0.0, 0.0, 0.069], ["N", 0.1667, 0.3333, 0.069], ["N", 0.3333, 0.6667, 0.069], ["N", 0.3333, 0.1667, 0.069], ["N", 0.5, 0.5, 0.069], ["N", 0.6667, 0.8333, 0.069], ["N", 0.5, 0.0, 0.069], ["N", 0.6667, 0.3333, 0.069], ["N", 0.8333, 0.6667, 0.069], ["N", 0.8333, 0.1667, 0.069], ["Ga", 0.0, 0.5, 0.1107], ["Ga", 0.1667, 0.8333, 0.1107], ["Ga", 0.0, 0.0, 0.1107], ["Ga", 0.1667, 0.3333, 0.1107], ["Ga", 0.3333, 0.6667, 0.1107], ["Ga", 0.3333, 0.1667, 0.1107], ["Ga", 0.5, 0.5, 0.1107], ["Ga", 0.6667, 0.8333, 0.1107], ["Ga", 0.5, 0.0, 0.1107], ["Ga", 0.6667, 0.3333, 0.1107], ["Ga", 0.8333, 0.6667, 0.1107], ["Ga", 0.8333, 0.1667, 0.1107], ["N", 0.1667, 0.6667, 0.1243], ["N", 0.3333, 1.0, 0.1243], ["N", 0.1667, 0.1667, 0.1243], ["N", 0.3333, 0.5, 0.1243], ["N", 0.5, 0.8333, 0.1243], ["N", 0.5, 0.3333, 0.1243], ["N", 0.6667, 0.6667, 0.1243], ["N", 0.8333, 1.0, 0.1243], ["N", 0.6667, 0.1667, 0.1243], ["N", 0.8333, 0.5, 0.1243], ["N", 0.0, 0.8333, 0.1243], ["N", 1.0, 0.3333, 0.1243], ["Ga", 0.1667, 0.6667, 0.166], ["Ga", 0.3333, 1.0, 0.166], ["Ga", 0.1667, 0.1667, 0.166], ["Ga", 0.3333, 0.5, 0.166], ["Ga", 0.5, 0.8333, 0.166], ["Ga", 0.5, 0.3333, 0.166], ["Ga", 0.6667, 0.6667, 0.166], ["Ga", 0.8333, 1.0, 0.166], ["Ga", 0.6667, 0.1667, 0.166], ["Ga", 0.8333, 0.5, 0.166], ["Ga", 0.0, 0.8333, 0.166], ["Ga", 1.0, 0.3333, 0.166], ["N", 0.0, 0.5, 0.1796], ["N", 0.1667, 0.8333, 0.1796], ["N", 0.0, 0.0, 0.1796], ["N", 0.1667, 0.3333, 0.1796], ["N", 0.3333, 0.6667, 0.1796], ["N", 0.3333, 0.1667, 0.1796], ["N", 0.5, 0.5, 0.1796], ["N", 0.6667, 0.8333, 0.1796], ["N", 0.5, 0.0, 0.1796], ["N", 0.6667, 0.3333, 0.1796], ["N", 0.8333, 0.6667, 0.1796], ["N", 0.8333, 0.1667, 0.1796], ["Ga", 0.0, 0.5, 0.2213], ["Ga", 0.1667, 0.8333, 0.2213], ["Ga", 0.0, 0.0, 0.2213], ["Ga", 0.1667, 0.3333, 0.2213], ["Ga", 0.3333, 0.6667, 0.2213], ["Ga", 0.3333, 0.1667, 0.2213], ["Ga", 0.5, 0.5, 0.2213], ["Ga", 0.6667, 0.8333, 0.2213], ["Ga", 0.5, 0.0, 0.2213], ["Ga", 0.6667, 0.3333, 0.2213], ["Ga", 0.8333, 0.6667, 0.2213], ["Ga", 0.8333, 0.1667, 0.2213], ["N", 0.1667, 0.6667, 0.235], ["N", 0.3333, 1.0, 0.235], ["N", 0.1667, 0.1667, 0.235], ["N", 0.3333, 0.5, 0.235], ["N", 0.5, 0.8333, 0.235], ["N", 0.5, 0.3333, 0.235], ["N", 0.6667, 0.6667, 0.235], ["N", 0.8333, 1.0, 0.235], ["N", 0.6667, 0.1667, 0.235], ["N", 0.8333, 0.5, 0.235], ["N", 0.0, 0.8333, 0.235], ["N", 1.0, 0.3333, 0.235], ["H", 0.3333, 1.0, 0.2567], ["H", 0.1667, 0.1667, 0.2567], ["H", 0.3333, 0.5, 0.2567], ["H", 0.5, 0.8333, 0.2567], ["H", 0.6667, 0.6667, 0.2567], ["H", 0.6667, 0.1667, 0.2567], ["H", 0.8333, 0.5, 0.2567], ["H", 0.0, 0.8333, 0.2567], ["H", 1.0, 0.3333, 0.2567], ["O", 0.9912, 0.9766, 0.7374], ["N", 0.1499, 0.2951, 0.9572], ["N", 0.0573, 0.7734, 0.7302], ["N", 0.3366, 0.659, 0.6369], ["Ho", 0.7641, 0.8219, 0.8797], ["O", 0.7184, 0.3161, 0.8445], ["Ho", 0.0564, 0.5691, 0.7226], ["Al", 0.8431, 0.8369, 0.6513], ["O", 0.8004, 0.6243, 0.8551], ["O", 0.1446, 0.3293, 0.75], ["O", 0.8101, 0.6886, 0.9328], ["O", 0.7998, 0.181, 0.6399], ["O", 0.6628, 0.2782, 0.9064], ["O", 0.5116, 0.2612, 0.7347], ["Ho", 0.3098, 0.3712, 0.8266], ["O", 0.9428, 0.5505, 0.8173], ["Al", 0.8793, 0.2349, 0.6743], ["Ho", 0.3234, 0.2982, 0.7274], ["N", 0.6613, 0.3302, 0.6387], ["O", 0.1672, 0.0168, 0.6812], ["O", 0.4981, 0.9287, 0.9007], ["O", 0.2151, 0.8331, 0.8047], ["O", 0.6277, 0.8711, 0.794], ["Al", 0.5981, 0.8527, 0.8311], ["Ho", 0.3211, 0.4932, 0.9361], ["O", 0.9829, 0.2092, 0.7959], ["O", 0.0092, 0.2989, 0.9047], ["Ho", 0.4243, 0.7261, 0.8792], ["Al", 0.2855, 0.5071, 0.7589], ["Ho", 0.1067, 0.0998, 0.782], ["Ho", 0.4976, 0.2081, 0.9382], ["N", 0.5842, 0.2257, 0.7915], ["O", 0.9804, 0.157, 0.6831], ["Al", 0.6278, 0.1589, 0.6529], ["O", 0.3018, 0.1563, 0.6363], ["O", 0.0357, 0.9807, 0.9566], ["Ho", 0.2296, 0.4672, 0.6674], ["N", 0.16, 0.8327, 0.8611], ["O", 0.043, 0.5574, 0.6371], ["Al", 0.0368, 0.8936, 0.704], ["Ho", 0.4252, 0.7523, 0.7176], ["O", 0.8359, 0.1636, 0.9587], ["N", 0.223, 0.609, 0.9031], ["O", 0.2797, 0.3048, 0.6833], ["N", 0.3323, 0.685, 0.9583], ["O", 0.2751, 0.1726, 0.9132], ["O", 0.2669, 0.0725, 0.7569], ["O", 0.6948, 0.1557, 0.6896], ["Al", 0.1836, 0.1521, 0.9457], ["O", 0.6787, 0.5665, 0.802], ["O", 0.6817, 0.8237, 0.9629], ["N", 0.4239, 0.0921, 0.8501], ["O", 0.4995, 0.0365, 0.9625], ["Ho", 0.6345, 0.0424, 0.7703], ["N", 0.0883, 0.7508, 0.9275], ["Al", 0.9863, 0.839, 0.9296], ["Ho", 0.8388, 0.5083, 0.6593], ["Ho", 0.255, 0.8687, 0.7577], ["Ho", 0.2037, 0.0525, 0.8744], ["N", 0.4385, 0.5239, 0.7399], ["O", 0.4854, 0.5157, 0.6353], ["Ho", 0.6539, 0.6365, 0.7089], ["Ho", 0.9646, 0.1911, 0.8419], ["O", 0.9947, 0.9969, 0.6377], ["O", 0.321, 0.1622, 0.9662], ["O", 0.3369, 0.2765, 0.787], ["Al", 0.5344, 0.1331, 0.7125], ["Ho", 0.5358, 0.8825, 0.9428], ["Ho", 0.0002, 0.7658, 0.8255], ["N", 0.4742, 0.9772, 0.7358], ["O", 0.8498, 0.6883, 0.6365], ["N", 0.7427, 0.9979, 0.8548], ["N", 0.8573, 0.8238, 0.6903], ["N", 0.0104, 0.4764, 0.9547], ["O", 0.9834, 0.921, 0.8965], ["N", 0.2482, 0.6497, 0.7512], ["O", 0.8273, 0.1374, 0.7469], ["O", 0.5848, 0.7253, 0.9115], ["Al", 0.9362, 0.8028, 0.753], ["O", 0.6773, 0.3641, 0.9617], ["Al", 0.544, 0.2492, 0.83], ["Ho", 0.8277, 0.9939, 0.7134], ["O", 0.4777, 0.0198, 0.6369], ["Al", 0.8507, 0.4871, 0.8521], ["Al", 0.4364, 0.2036, 0.7702], ["O", 0.4527, 0.1344, 0.6803], ["Al", 0.2058, 0.7004, 0.65], ["N", 0.96, 0.5225, 0.8826], ["Al", 0.9893, 0.2963, 0.9426], ["Al", 0.1093, 0.7041, 0.8902], ["Al", 0.0843, 0.4521, 0.8832], ["Al", 0.3114, 0.0219, 0.656], ["O", 0.2206, 0.6693, 0.6875], ["N", 0.5841, 0.6914, 0.8482], ["N", 0.6801, 0.8286, 0.6396], ["Ho", 0.2116, 0.6176, 0.8151], ["O", 0.9623, 0.409, 0.6864], ["O", 0.2028, 0.8521, 0.6394], ["Ho", 0.5927, 0.6707, 0.7748], ["N", 0.1483, 0.4271, 0.8476], ["Ho", 0.4868, 0.3486, 0.6594], ["Ho", 0.8346, 0.4814, 0.9269], ["Ho", 0.6225, 0.1159, 0.8751], ["Al", 0.166, 0.6458, 0.94], ["Al", 0.1237, 0.1462, 0.6598], ["O", 0.9798, 0.8699, 0.7883], ["O", 0.132, 0.1355, 0.8363], ["Al", 0.5102, 0.6843, 0.6479], ["O", 0.1406, 0.2961, 0.6372], ["N", 0.5075, 0.5126, 0.9565], ["Al", 0.6484, 0.6742, 0.9425], ["N", 0.4086, 0.8049, 0.8367], ["O", 0.5056, 0.3857, 0.8414], ["O", 0.7696, 0.6516, 0.7512], ["O", 0.9328, 0.4198, 0.7596], ["O", 0.4725, 0.6359, 0.6843], ["Al", 0.6353, 0.5664, 0.838], ["Ho", 0.7687, 0.4506, 0.7811], ["Al", 0.9702, 0.2817, 0.7627], ["O", 0.3385, 0.5359, 0.7956], ["O", 0.6644, 0.4739, 0.6876], ["O", 0.6404, 0.82, 0.7341], ["Al", 0.3229, 0.9094, 0.8379]]}, "structure_after_r2scan": {"lattice_angstrom": [[9.567, 5.524, 0.0], [-9.567, 5.524, 0.0], [0.0, 0.0, 46.939]], "sites_fractional": [["Ga", 0.0032, 0.5089, 0.5982], ["Ga", 0.1665, 0.8381, 0.5977], ["Ga", 0.9976, 0.0038, 0.5979], ["Ga", 0.1623, 0.3317, 0.5981], ["Ga", 0.3312, 0.6653, 0.5974], ["Ga", 0.3268, 0.1681, 0.5966], ["Ga", 0.4972, 0.5039, 0.5957], ["Ga", 0.6674, 0.8386, 0.6001], ["Ga", 0.4939, 0.9998, 0.5977], ["Ga", 0.6635, 0.3342, 0.5992], ["Ga", 0.831, 0.6697, 0.5972], ["Ga", 0.8275, 0.1708, 0.6005], ["N", 0.1677, 0.6733, 0.5836], ["N", 0.3296, 0.003, 0.5837], ["N", 0.1618, 0.1673, 0.5834], ["N", 0.3268, 0.4971, 0.5831], ["N", 0.4991, 0.8357, 0.5846], ["N", 0.4965, 0.3343, 0.5844], ["N", 0.6658, 0.67, 0.5834], ["N", 0.832, 0.007, 0.5852], ["N", 0.6627, 0.1673, 0.5845], ["N", 0.8323, 0.502, 0.5849], ["N", 0.0002, 0.8373, 0.5845], ["N", 0.996, 0.3367, 0.5859], ["Ga", 0.1671, 0.6677, 0.5424], ["Ga", 0.333, 0.0001, 0.5423], ["Ga", 0.1658, 0.1668, 0.5422], ["Ga", 0.332, 0.4993, 0.5421], ["Ga", 0.5006, 0.8338, 0.5431], ["Ga", 0.5, 0.3335, 0.5427], ["Ga", 0.6668, 0.6677, 0.5424], ["Ga", 0.8325, 0.001, 0.5434], ["Ga", 0.6666, 0.1667, 0.5431], ["Ga", 0.8331, 0.5001, 0.543], ["Ga", 0.0004, 0.834, 0.5427], ["Ga", 0.9989, 0.3333, 0.5434], ["N", 0.0, 0.5, 0.5288], ["N", 0.1667, 0.8333, 0.5288], ["N", 0.0, 0.0, 0.5288], ["N", 0.1667, 0.3333, 0.5288], ["N", 0.3333, 0.6667, 0.5288], ["N", 0.3333, 0.1667, 0.5288], ["N", 0.5, 0.5, 0.5288], ["N", 0.6667, 0.8333, 0.5288], ["N", 0.5, 0.0, 0.5288], ["N", 0.6667, 0.3333, 0.5288], ["N", 0.8333, 0.6667, 0.5288], ["N", 0.8333, 0.1667, 0.5288], ["Ga", 0.0, 0.5, 0.4871], ["Ga", 0.1667, 0.8333, 0.4871], ["Ga", 0.0, 0.0, 0.4871], ["Ga", 0.1667, 0.3333, 0.4871], ["Ga", 0.3333, 0.6667, 0.4871], ["Ga", 0.3333, 0.1667, 0.4871], ["Ga", 0.5, 0.5, 0.4871], ["Ga", 0.6667, 0.8333, 0.4871], ["Ga", 0.5, 0.0, 0.4871], ["Ga", 0.6667, 0.3333, 0.4871], ["Ga", 0.8333, 0.6667, 0.4871], ["Ga", 0.8333, 0.1667, 0.4871], ["N", 0.1667, 0.6667, 0.4734], ["N", 0.3333, 1.0, 0.4734], ["N", 0.1667, 0.1667, 0.4734], ["N", 0.3333, 0.5, 0.4734], ["N", 0.5, 0.8333, 0.4734], ["N", 0.5, 0.3333, 0.4734], ["N", 0.6667, 0.6667, 0.4734], ["N", 0.8333, 1.0, 0.4734], ["N", 0.6667, 0.1667, 0.4734], ["N", 0.8333, 0.5, 0.4734], ["N", 0.0, 0.8333, 0.4734], ["N", 1.0, 0.3333, 0.4734], ["Ga", 0.1667, 0.6667, 0.4318], ["Ga", 0.3333, 1.0, 0.4318], ["Ga", 0.1667, 0.1667, 0.4318], ["Ga", 0.3333, 0.5, 0.4318], ["Ga", 0.5, 0.8333, 0.4318], ["Ga", 0.5, 0.3333, 0.4318], ["Ga", 0.6667, 0.6667, 0.4318], ["Ga", 0.8333, 1.0, 0.4318], ["Ga", 0.6667, 0.1667, 0.4318], ["Ga", 0.8333, 0.5, 0.4318], ["Ga", 0.0, 0.8333, 0.4318], ["Ga", 1.0, 0.3333, 0.4318], ["N", 0.0, 0.5, 0.4181], ["N", 0.1667, 0.8333, 0.4181], ["N", 0.0, 0.0, 0.4181], ["N", 0.1667, 0.3333, 0.4181], ["N", 0.3333, 0.6667, 0.4181], ["N", 0.3333, 0.1667, 0.4181], ["N", 0.5, 0.5, 0.4181], ["N", 0.6667, 0.8333, 0.4181], ["N", 0.5, 0.0, 0.4181], ["N", 0.6667, 0.3333, 0.4181], ["N", 0.8333, 0.6667, 0.4181], ["N", 0.8333, 0.1667, 0.4181], ["Ga", 0.0, 0.5, 0.3764], ["Ga", 0.1667, 0.8333, 0.3764], ["Ga", 0.0, 0.0, 0.3764], ["Ga", 0.1667, 0.3333, 0.3764], ["Ga", 0.3333, 0.6667, 0.3764], ["Ga", 0.3333, 0.1667, 0.3764], ["Ga", 0.5, 0.5, 0.3764], ["Ga", 0.6667, 0.8333, 0.3764], ["Ga", 0.5, 0.0, 0.3764], ["Ga", 0.6667, 0.3333, 0.3764], ["Ga", 0.8333, 0.6667, 0.3764], ["Ga", 0.8333, 0.1667, 0.3764], ["N", 0.1667, 0.6667, 0.3628], ["N", 0.3333, 1.0, 0.3628], ["N", 0.1667, 0.1667, 0.3628], ["N", 0.3333, 0.5, 0.3628], ["N", 0.5, 0.8333, 0.3628], ["N", 0.5, 0.3333, 0.3628], ["N", 0.6667, 0.6667, 0.3628], ["N", 0.8333, 1.0, 0.3628], ["N", 0.6667, 0.1667, 0.3628], ["N", 0.8333, 0.5, 0.3628], ["N", 0.0, 0.8333, 0.3628], ["N", 1.0, 0.3333, 0.3628], ["H", 0.3333, 1.0, 0.3411], ["H", 0.1667, 0.1667, 0.3411], ["H", 0.3333, 0.5, 0.3411], ["H", 0.5, 0.8333, 0.3411], ["H", 0.6667, 0.6667, 0.3411], ["H", 0.6667, 0.1667, 0.3411], ["H", 0.8333, 0.5, 0.3411], ["H", 0.0, 0.8333, 0.3411], ["H", 1.0, 0.3333, 0.3411], ["Ga", 0.0031, 0.4897, 0.9952], ["Ga", 0.1703, 0.8299, 0.0056], ["Ga", 0.0039, 0.9972, 0.9969], ["Ga", 0.1668, 0.3253, 0.9979], ["Ga", 0.3377, 0.6651, 0.9982], ["Ga", 0.3358, 0.1673, 0.0038], ["Ga", 0.5008, 0.4944, 0.9961], ["Ga", 0.6734, 0.8318, 0.0015], ["Ga", 0.5037, 0.0052, 0.0009], ["Ga", 0.6683, 0.3325, 0.9992], ["Ga", 0.8327, 0.6603, 0.0059], ["Ga", 0.8354, 0.164, 0.9976], ["N", 0.1659, 0.6609, 0.0127], ["N", 0.3341, 0.9967, 0.0151], ["N", 0.1634, 0.1596, 0.0142], ["N", 0.3344, 0.4958, 0.0125], ["N", 0.505, 0.8353, 0.0131], ["N", 0.5048, 0.3349, 0.0144], ["N", 0.6675, 0.6617, 0.0142], ["N", 0.8409, 0.9991, 0.0128], ["N", 0.672, 0.1684, 0.0137], ["N", 0.8403, 0.4975, 0.0126], ["N", 0.0012, 0.8306, 0.0127], ["N", 0.0024, 0.3296, 0.013], ["Ga", 0.1662, 0.6631, 0.055], ["Ga", 0.3349, 0.0007, 0.0566], ["Ga", 0.1651, 0.1666, 0.0552], ["Ga", 0.3332, 0.4985, 0.054], ["Ga", 0.5001, 0.8333, 0.0548], ["Ga", 0.5018, 0.3355, 0.0553], ["Ga", 0.6643, 0.6652, 0.0558], ["Ga", 0.8352, 0.0014, 0.0545], ["Ga", 0.6685, 0.1674, 0.0549], ["Ga", 0.8347, 0.4974, 0.0551], ["Ga", 0.0001, 0.835, 0.0561], ["Ga", 0.0006, 0.3326, 0.0541], ["N", 0.0, 0.5, 0.069], ["N", 0.1667, 0.8333, 0.069], ["N", 0.0, 0.0, 0.069], ["N", 0.1667, 0.3333, 0.069], ["N", 0.3333, 0.6667, 0.069], ["N", 0.3333, 0.1667, 0.069], ["N", 0.5, 0.5, 0.069], ["N", 0.6667, 0.8333, 0.069], ["N", 0.5, 0.0, 0.069], ["N", 0.6667, 0.3333, 0.069], ["N", 0.8333, 0.6667, 0.069], ["N", 0.8333, 0.1667, 0.069], ["Ga", 0.0, 0.5, 0.1107], ["Ga", 0.1667, 0.8333, 0.1107], ["Ga", 0.0, 0.0, 0.1107], ["Ga", 0.1667, 0.3333, 0.1107], ["Ga", 0.3333, 0.6667, 0.1107], ["Ga", 0.3333, 0.1667, 0.1107], ["Ga", 0.5, 0.5, 0.1107], ["Ga", 0.6667, 0.8333, 0.1107], ["Ga", 0.5, 0.0, 0.1107], ["Ga", 0.6667, 0.3333, 0.1107], ["Ga", 0.8333, 0.6667, 0.1107], ["Ga", 0.8333, 0.1667, 0.1107], ["N", 0.1667, 0.6667, 0.1243], ["N", 0.3333, 1.0, 0.1243], ["N", 0.1667, 0.1667, 0.1243], ["N", 0.3333, 0.5, 0.1243], ["N", 0.5, 0.8333, 0.1243], ["N", 0.5, 0.3333, 0.1243], ["N", 0.6667, 0.6667, 0.1243], ["N", 0.8333, 1.0, 0.1243], ["N", 0.6667, 0.1667, 0.1243], ["N", 0.8333, 0.5, 0.1243], ["N", 0.0, 0.8333, 0.1243], ["N", 1.0, 0.3333, 0.1243], ["Ga", 0.1667, 0.6667, 0.166], ["Ga", 0.3333, 1.0, 0.166], ["Ga", 0.1667, 0.1667, 0.166], ["Ga", 0.3333, 0.5, 0.166], ["Ga", 0.5, 0.8333, 0.166], ["Ga", 0.5, 0.3333, 0.166], ["Ga", 0.6667, 0.6667, 0.166], ["Ga", 0.8333, 1.0, 0.166], ["Ga", 0.6667, 0.1667, 0.166], ["Ga", 0.8333, 0.5, 0.166], ["Ga", 0.0, 0.8333, 0.166], ["Ga", 1.0, 0.3333, 0.166], ["N", 0.0, 0.5, 0.1796], ["N", 0.1667, 0.8333, 0.1796], ["N", 0.0, 0.0, 0.1796], ["N", 0.1667, 0.3333, 0.1796], ["N", 0.3333, 0.6667, 0.1796], ["N", 0.3333, 0.1667, 0.1796], ["N", 0.5, 0.5, 0.1796], ["N", 0.6667, 0.8333, 0.1796], ["N", 0.5, 0.0, 0.1796], ["N", 0.6667, 0.3333, 0.1796], ["N", 0.8333, 0.6667, 0.1796], ["N", 0.8333, 0.1667, 0.1796], ["Ga", 0.0, 0.5, 0.2213], ["Ga", 0.1667, 0.8333, 0.2213], ["Ga", 0.0, 0.0, 0.2213], ["Ga", 0.1667, 0.3333, 0.2213], ["Ga", 0.3333, 0.6667, 0.2213], ["Ga", 0.3333, 0.1667, 0.2213], ["Ga", 0.5, 0.5, 0.2213], ["Ga", 0.6667, 0.8333, 0.2213], ["Ga", 0.5, 0.0, 0.2213], ["Ga", 0.6667, 0.3333, 0.2213], ["Ga", 0.8333, 0.6667, 0.2213], ["Ga", 0.8333, 0.1667, 0.2213], ["N", 0.1667, 0.6667, 0.235], ["N", 0.3333, 1.0, 0.235], ["N", 0.1667, 0.1667, 0.235], ["N", 0.3333, 0.5, 0.235], ["N", 0.5, 0.8333, 0.235], ["N", 0.5, 0.3333, 0.235], ["N", 0.6667, 0.6667, 0.235], ["N", 0.8333, 1.0, 0.235], ["N", 0.6667, 0.1667, 0.235], ["N", 0.8333, 0.5, 0.235], ["N", 0.0, 0.8333, 0.235], ["N", 1.0, 0.3333, 0.235], ["H", 0.3333, 1.0, 0.2567], ["H", 0.1667, 0.1667, 0.2567], ["H", 0.3333, 0.5, 0.2567], ["H", 0.5, 0.8333, 0.2567], ["H", 0.6667, 0.6667, 0.2567], ["H", 0.6667, 0.1667, 0.2567], ["H", 0.8333, 0.5, 0.2567], ["H", 0.0, 0.8333, 0.2567], ["H", 1.0, 0.3333, 0.2567], ["O", 0.9966, 0.9808, 0.7379], ["N", 0.1576, 0.2945, 0.9572], ["N", 0.0472, 0.7656, 0.7309], ["N", 0.3262, 0.6512, 0.6374], ["Ho", 0.7684, 0.8159, 0.8783], ["O", 0.7264, 0.3231, 0.8408], ["Ho", 0.0463, 0.5621, 0.7244], ["Al", 0.8382, 0.8357, 0.6516], ["O", 0.8075, 0.6194, 0.856], ["O", 0.1465, 0.3285, 0.7506], ["O", 0.819, 0.6824, 0.9366], ["O", 0.7921, 0.1819, 0.6402], ["O", 0.6683, 0.2683, 0.9053], ["O", 0.4992, 0.253, 0.7344], ["Ho", 0.3111, 0.365, 0.8263], ["O", 0.9645, 0.5472, 0.8214], ["Al", 0.8701, 0.2354, 0.6748], ["Ho", 0.3258, 0.3039, 0.7289], ["N", 0.6563, 0.3349, 0.6394], ["O", 0.164, 0.0138, 0.6812], ["O", 0.5051, 0.9225, 0.9006], ["O", 0.2186, 0.8232, 0.806], ["O", 0.6234, 0.8505, 0.7932], ["Al", 0.6014, 0.8443, 0.8304], ["Ho", 0.3264, 0.4915, 0.9366], ["O", 0.9896, 0.2069, 0.7974], ["O", 0.0146, 0.2925, 0.9053], ["Ho", 0.4319, 0.7187, 0.8793], ["Al", 0.2847, 0.5093, 0.7594], ["Ho", 0.1094, 0.0952, 0.7821], ["Ho", 0.4981, 0.1912, 0.9366], ["N", 0.5712, 0.2036, 0.7928], ["O", 0.9771, 0.1619, 0.6824], ["Al", 0.6192, 0.1613, 0.6539], ["O", 0.2962, 0.1562, 0.6366], ["O", 0.043, 0.9801, 0.9569], ["Ho", 0.2161, 0.4601, 0.669], ["N", 0.1625, 0.8249, 0.8618], ["O", 0.0317, 0.5559, 0.6372], ["Al", 0.0352, 0.8905, 0.7045], ["Ho", 0.4105, 0.7493, 0.7162], ["O", 0.8429, 0.1614, 0.9591], ["N", 0.2302, 0.6052, 0.9037], ["O", 0.2739, 0.3033, 0.6847], ["N", 0.3348, 0.6791, 0.9586], ["O", 0.2792, 0.1611, 0.9133], ["O", 0.2628, 0.0635, 0.7588], ["O", 0.6888, 0.1591, 0.6902], ["Al", 0.1916, 0.1502, 0.9458], ["O", 0.6954, 0.5489, 0.8021], ["O", 0.6846, 0.8235, 0.9627], ["N", 0.4265, 0.0827, 0.8523], ["O", 0.5011, 0.0267, 0.962], ["Ho", 0.6271, 0.0006, 0.7636], ["N", 0.101, 0.7539, 0.9284], ["Al", 0.9922, 0.8348, 0.9302], ["Ho", 0.831, 0.5117, 0.6609], ["Ho", 0.2469, 0.8606, 0.7587], ["Ho", 0.2058, 0.0431, 0.8745], ["N", 0.4407, 0.5295, 0.7409], ["O", 0.4813, 0.5119, 0.6351], ["Ho", 0.6471, 0.6469, 0.7095], ["Ho", 0.9736, 0.1841, 0.8427], ["O", 0.9899, 0.9965, 0.6377], ["O", 0.3322, 0.165, 0.9658], ["O", 0.3392, 0.2762, 0.7865], ["Al", 0.5226, 0.1277, 0.7127], ["Ho", 0.5341, 0.8722, 0.9426], ["Ho", 0.0079, 0.7591, 0.8255], ["N", 0.4529, 0.9659, 0.734], ["O", 0.8451, 0.687, 0.6366], ["N", 0.7473, 0.989, 0.8543], ["N", 0.8569, 0.8257, 0.6904], ["N", 0.0124, 0.4718, 0.9546], ["O", 0.9839, 0.9104, 0.8967], ["N", 0.2415, 0.6456, 0.7508], ["O", 0.8331, 0.1317, 0.7478], ["O", 0.5967, 0.7223, 0.9109], ["Al", 0.9339, 0.8068, 0.7539], ["O", 0.6715, 0.3496, 0.9606], ["Al", 0.5366, 0.2358, 0.8305], ["Ho", 0.8381, 0.9985, 0.7129], ["O", 0.4738, 0.0223, 0.6366], ["Al", 0.8603, 0.4859, 0.8546], ["Al", 0.4343, 0.1947, 0.7704], ["O", 0.4505, 0.1356, 0.6795], ["Al", 0.1957, 0.6945, 0.6505], ["N", 0.9643, 0.5152, 0.8854], ["Al", 0.995, 0.2929, 0.9429], ["Al", 0.1147, 0.6998, 0.8913], ["Al", 0.0901, 0.4464, 0.8843], ["Al", 0.3063, 0.0208, 0.656], ["O", 0.2071, 0.6619, 0.6878], ["N", 0.591, 0.6817, 0.8461], ["N", 0.6717, 0.8215, 0.6399], ["Ho", 0.2114, 0.609, 0.8172], ["O", 0.9562, 0.4092, 0.687], ["O", 0.2001, 0.85, 0.6393], ["Ho", 0.5882, 0.6461, 0.7784], ["N", 0.1521, 0.4199, 0.8488], ["Ho", 0.481, 0.3514, 0.6611], ["Ho", 0.8337, 0.4707, 0.9276], ["Ho", 0.6246, 0.1028, 0.8746], ["Al", 0.1689, 0.6408, 0.9404], ["Al", 0.1225, 0.1459, 0.6597], ["O", 0.9898, 0.868, 0.7891], ["O", 0.1377, 0.1302, 0.8371], ["Al", 0.5004, 0.6764, 0.6482], ["O", 0.142, 0.2979, 0.6372], ["N", 0.5121, 0.5145, 0.9566], ["Al", 0.6564, 0.6739, 0.9428], ["N", 0.4131, 0.7968, 0.838], ["O", 0.5047, 0.377, 0.8414], ["O", 0.7582, 0.688, 0.7507], ["O", 0.9328, 0.4113, 0.7622], ["O", 0.4601, 0.6281, 0.6845], ["Al", 0.6433, 0.5547, 0.8378], ["Ho", 0.7759, 0.4072, 0.7919], ["Al", 0.9728, 0.2752, 0.764], ["O", 0.3311, 0.5275, 0.7965], ["O", 0.6564, 0.4823, 0.6884], ["O", 0.6319, 0.8479, 0.7307], ["Al", 0.3262, 0.9004, 0.8391]]}, "definitions": "The barrier for holes is the channel's valence edge less the insulator's, and that for electrons is the insulator's conduction edge less the channel's. By our own rule, the glass's valence edge passes over one filled level for every 20 anions, which in oxides usually puts it 0.2 to 0.7 eV under the highest, and with nitrogen can put it further. Its conduction edge passes over up to as many empty levels that are spread over fewer than ten atoms.", "run_times": ["r²SCAN and HSE06 on the channel's crystal in our DFT code (4 atoms): 11 s on 16 vCPUs (Intel Xeon).", "melt, quench and vibrations of the glass with PET-MAD, 6 runs (115 atoms): 997 to 1,130 s each on 4 vCPUs (Intel Xeon).", "r²SCAN relaxation of the glass in our DFT code, 6 runs (115 atoms): 181 to 377 s each on 16 vCPUs (AMD EPYC).", "levels of the glass in our DFT code, once with HSE06 and twice with dielectric-dependent PBE0, 6 runs (115 atoms): 211 to 402 s each on 16 vCPUs (AMD EPYC).", "melt and quench of the insulator on the channel with PET-MAD, 10 runs (291 atoms): 711 to 1,648 s each on 16 vCPUs (AMD EPYC, Intel Xeon).", "r²SCAN relaxation of the stack in our DFT code, 10 runs (381 atoms): 417 to 1,278 s each on 16 vCPUs (AMD EPYC, Intel Xeon)."]}